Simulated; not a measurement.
{"formula": "MgHfCo2", "space_group": "P4/mmm", "property": "magnetocrystalline anisotropy and orbital moments", "method": {"name": "r²SCAN with spin–orbit coupling, in the projected form, by second variation, summed by tetrahedra", "program": "dft", "known_error": "On 20 ferromagnetic metals in our tests, given their measured structures and orders, it had the measured easy direction for 16 and the anisotropy constant within a factor of two for 10, but another order can reverse its sign. r²SCAN has no unique form for spins that can tilt. On 60 random magnets with small cells, in the DFT code but with smearing, older PAW data and coarser k-meshes, the spin–orbit part in its multicollinear form, which we trust less, differed from the projected form's by a median of 21%, and had the other sign for 6. In the projected form, second variation came within 10% of self-consistent runs for 56 of the 58 of those that had both."}, "notes": ["In the calculated order, spins are opposed in all of the Co–Co pairs at 2.93 Å and in none at 3.14 Å. The real crystal's pattern can be another.", "With so heavy an element, second variation can be a third off a self-consistent result.", "The anisotropy is for 0 K, and includes the dipolar energy. We haven't tested the orbital moments against measurements.", "The remaining notes are on the crystal's structure and ground state.", "r²SCAN puts the magnetic metals Cr, Fe and Co too low in energy beside many of their compounds, so one that has been made can seem unstable, most of all where that element is among its competing phases.", "r²SCAN can give a metal moments that are too large, or that the real one lacks, and can choose the wrong order."], "values": {"anisotropy_constant_MJ_per_m3": 2.09, "anisotropy_energy_meV_per_magnetic_atom": 0.39, "easy_axis": "c", "direction_is_clear_of_the_k_point_error": true, "orbital_moments_μB": {"spins along c": {"Co": 0.054}, "spins along a": {"Co": 0.054}}}, "structure": {"cell": {"a": 3.142, "c": 6.104}, "sites": [["Mg", "1a", 0, 0, 0], ["Hf", "1b", 0, 0, 0.5], ["Co", "2h", 0.5, 0.5, 0.2603]], "relaxed_in": "r²SCAN", "starting_structure": "a calculated one from the Alexandria database"}, "ground_state": {"method": "r²SCAN", "program": "dft", "energy_above_hull_meV_per_atom": 66, "magnetic_order": "antiferromagnetic"}, "notes_on_the_results": {"notes": ["Spin–orbit coupling is added to the collinear state by second variation. In r²SCAN the spin moments within atomic spheres are Co ±1.28 μB.", "The easy axis is c. Spins at right angles to it, along a, cost 0.392 meV per magnetic atom more, so K = 2.09 MJ/m³, to within about 0.14 from the k-points and how they are summed.", "In meV per magnetic atom, the energy along a less that along c is made of +0.41 from spin–orbit coupling in second variation with smearing, −0.01 from removing the smearing and −0.01 from the dipolar fields between the atoms (without a sample's shape). Half the change in each element's spin–orbit energy is Mg +0.00, Hf +0.30, Co +0.08. That splits what two elements cause together equally between them, and would add up to the first part if second order were exact.", "Orbital moments are means over a site's atoms, projected on orthogonalised (Löwdin) atomic orbitals, in second variation, and positive where parallel to the atom's spin.", "The dipolar part is summed over the spin density of the run without spin–orbit coupling. It leaves out each atom's field on itself, taking an atom to be all the points that lie nearest to it.", "In its projected form, r²SCAN sees the spin density only along the direction that is being tested, so a tilt of the spins away from that direction has no exchange field.", "The finest k-mesh has 15,552 points. The directions' energies are summed on it by tetrahedra, which have no smearing but converge more slowly with the k-mesh. The density, the spin and orbital moments and the elements' shares have a Gaussian smearing of 0.1 eV. The PAW data and the cutoff, of 561 eV, are the defaults of the DFT code."]}, "run_times": {"this_property": ["r²SCAN single point (4 atoms, 576 k-points, spin-polarised): 11 s on 4 vCPUs (Intel Xeon).", "NumPy and SciPy, dipolar sum over the spin density: 1 s on 4 vCPUs (Intel Xeon).", "r²SCAN single point with force-theorem magnetic anisotropy, continued from the converged state, 2 runs (4 atoms, 576 k-points, spin-polarised): 95 s (4,608-point k-mesh for the non-self-consistent bands) and 3.3 min (15,552-point k-mesh for the non-self-consistent bands) on 4 vCPUs (Intel Xeon).", "Together these used 20 vCPU-minutes."]}}